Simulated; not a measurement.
{"formula": "RbTlCdF4", "space_group": "I4mm", "property": "spin–orbit splittings at the band edges", "method": {"name": "r²SCAN with spin–orbit coupling", "program": "dft", "known_error": "In our tests on 11 semiconductors with no atom heavier than tellurium, r²SCAN's split-off energies were typically 5% under the measured ones (in Carrier and Wei, arXiv:cond-mat/0403409), while its gaps are usually too narrow, and its spin splittings have had only one test against measurement (Sakano et al., arXiv:1205.3005)."}, "notes": ["The bands, and so the gap, were made self-consistent with spin–orbit coupling, with no atom moved.", "Coordinates of k are in the reciprocal axes of the conventional cell.", "The remaining notes are on the crystal's structure and ground state.", "Without spin–orbit coupling, the gap in r²SCAN of a halide of Tl or Pb is typically about 10% too narrow."], "structure": {"cell": {"a": 4.401, "c": 13.79}, "sites": [["Rb", "2a", 0, 0, 0], ["Tl", "2a", 0, 0, 0.294], ["Cd", "2a", 0, 0, 0.645], ["F", "2a", 0, 0, 0.4823], ["F", "2a", 0, 0, 0.8048], ["F", "4b", 0, 0.5, 0.1418]], "relaxed_in": "r²SCAN", "starting_structure": "a calculated one from the Alexandria database"}, "values": {"r²SCAN_gap_without_the_coupling_eV": 4.38, "r²SCAN_gap_with_the_coupling_eV": 4.28, "valence_top_at": "near k = (0.5, 0, 0)", "conduction_bottom_at": "zone-boundary point k = (0, 0, 1)", "valence_spin_splitting_meV": 3, "conduction_spin_splitting_meV": 0, "conduction_spin_splitting_coefficient_α_eV_Å": 0.09}, "ground_state": {"method": "r²SCAN", "program": "dft", "energy_above_hull_meV_per_atom": 29, "magnetic_order": "none"}, "notes_on_the_results": {"notes": ["Without the coupling, neither edge is a threefold level that lies clear of the other bands, so no split-off energy is given.", "Spins at the valence edge: the band's two branches lie 3.4 meV apart. The edge is a valley away from the k-points at which time reversal makes them meet, so it has no linear coefficient.", "Spins at the conduction edge: the band's two branches lie within 1 meV of each other. Near the zone-boundary point k = (0, 0, 1) they part by 2αk, with a linear coefficient α of 0.09 eV Å across [0 0 1] and next to nothing along it. The spins circle round the point at right angles to k, in Rashba's pattern. Their component along any one axis makes up at most 50% of their squared length, with each direction of k weighted by its splitting squared. Rashba's pattern makes up 100% of the spins' squared length, with the same weights."]}, "run_times": {"this_property": ["r²SCAN+SOC single point with band energies (7 atoms, 75 k-points, with a search for the band edges over many further k-points): 6 s on 16 vCPUs (AMD EPYC)."]}}